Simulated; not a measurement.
{"formula": "YRuF6", "space_group": "R-3", "property": "magnetic ground state among collinear orders", "method": {"name": "r²SCAN", "program": "dft", "known_error": "On insulators without a U in our tests, it told rightly whether a magnet has a net moment or is an antiferromagnet in 124 of 135, missed measured ordered moments by 0.4 μB on average, and gave an order to 9 of 22 that really have none. Its competing phases and elements may have used any of our builds. Put on one zero, their energies agreed within 0.13 meV per atom in nine of ten, but about one magnetic run in fifty ended in another state."}, "notes": ["The moments are spins alone, and a site's is that within a sphere whose radius is about 0.4 of its atom's shortest bond. That holds only a third to three quarters of a 4d or 5d ion's spin."], "caution": "Some of these results are doubtful; see the notes after them.", "structure": {"cell": {"a": 5.408, "c": 14.527}, "sites": [["Y", "3a", 0, 0, 0], ["Ru", "3b", 0, 0, 0.5], ["F", "18f", -0.0511, 0.3002, 0.9133]], "relaxed_in": "r²SCAN", "starting_structure": "a calculated one from the Open Quantum Materials Database"}, "values": {"magnetic_order": "ferromagnetic", "kind_of_order_is_decided_in_this_method": false, "net_moment_μB_per_formula_unit": 1.0, "magnetisation_T": 0.095, "site_moments_μB": {"Ru": 0.65}, "list_of_orders": [{"order": "parallel spins", "energy_meV_per_magnetic_atom": 0}, {"order": "spins opposed in 2/3 of the Ru–Ru pairs at 5.41 Å and 1/3 at 5.76 Å", "energy_meV_per_magnetic_atom": 0.0}, {"order": "spins opposed in 2/3 of the Ru–Ru pairs at 5.41 Å and 2/3 at 5.76 Å", "energy_meV_per_magnetic_atom": 0.1}, {"order": "spins opposed in none of the Ru–Ru pairs at 5.41 Å and all at 5.76 Å", "energy_meV_per_magnetic_atom": 0.1}]}, "ground_state": {"method": "r²SCAN", "program": "dft", "energy_above_hull_meV_per_atom": 81}, "notes_on_the_results": {"notes": ["By their coarse meshes of k-points, the list's energies can be several meV off.", "The lowest orders that were compared lie within 1 meV per magnetic atom of each other, so in this method the crystal would order only below about 10 K, if at all, unless other pairs of spins couple more strongly.", "The magnetic order is undecided, since the lowest states are too close to rank with confidence. One of them has opposed spins and no net moment, and the values are for another.", "This is the lowest state found from nine collinear starts. The list's distances and energies, per Ru, are from rougher runs with fewer k-points, on the structure relaxed from parallel spins. With the full k-points, and relaxed only where that promised a gain, the best other state lies within 0.1 meV per Ru of it. The gap depends on the order: in r²SCAN and on the same k-points, another state, with opposed spins and no net moment, has a gap that is 0.09 eV wider. The list leaves out the state without moments, which lies at +474.", "Without a U, the gap in r²SCAN of a compound with moments on an open d shell can be several times too narrow.", "The ground state leaves out spin–orbit coupling, which is strong on Ru, and can change or remove the moments, and with them the order and any gap."]}}